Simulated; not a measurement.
{"material": "amorphous Zn₃₈Sn₃₇In₂₅ oxide", "family": "amorphous oxide semiconductors", "design": {"base": "Sn", "second": "In", "second_percent": 25, "third": "Zn", "third_percent": 38, "fourth": null, "fourth_percent": 0}, "nominal_atomic_percent": {"In": 10.02, "O": 59.92, "Sn": 14.83, "Zn": 15.23}, "method": "One cell of this glass, which learned potentials quenched from the melt and DFT then relaxed. One cell's values scatter about the glass's. Springs kept the hot anions from pairing. So fast a quench leaves more disorder than a real glass has, and the composition may really crystallise or unmix. VASP then calculated the cells in r²SCAN+rVV10 at one k-point, without spin. A cell counts as relaxed if no force is over 0.15 eV/Å. A learned potential proposes how the ions follow a strain or a field, and directions in which it slides are pinned. That can leave one cell's modulus a fifth too high. The moduli are Voigt's averages, an upper bound. Neighbours are counted within 1.32 times the cation's usual distance to its three nearest anions, and their means are over the cations. The mean bond length averages each kind of bond's median. The formation energy is from the elements' crystals and molecules, whose runs had their own cutoff and k-meshes, with no correction. The electrons' responses are plain r²SCAN's. ε∞ is from our DFT code, by perturbation theory on a 3×3×3 mesh, with the cells as VASP had relaxed them. The ions' part of κ is VASP's, with Born charges from a finite field at one k-point. The spectrum is VASP's, of independent electrons on a 3×3×3 mesh, with the empty bands raised by HSE06's shift. Tauc's line is fitted where α is 30,000 to 200,000 per cm, and no gap is given where it ends well below the cells' lowest transitions. The index is at 633 nm, from our DFT code's ε∞, with that spectrum's dispersion.", "check_against_measurements": {"summary": "Against measurements on dense films and bulk glasses of oxides and oxynitrides, this method's mean error, and its root-mean-square error in a change, were: density 1% low and 5% (45 cases); Young's modulus 18% low and 21% (29 cases); index 1% high and 3% (34 cases); dielectric constant κ 3% low and 37% (76 cases); Tauc gap 13% low and 23% (31 cases, and 1 with no value). Over amorphous materials of all sorts, they were 1% high and 2% for 50 bond lengths, and 1% high and 13% for 53 coordination numbers. No formation energy or thermal conductivity was compared. Those cases had ε∞ from VASP's finite field at one k-point, so the index and κ with our DFT code's ε∞ haven't been compared with measurements.", "properties": {"density": {"bar": "met", "least_change_taken_as_resolved": "12%"}, "Young's modulus": {"bar": "missed, with an error in a change of 21% (23% among films), against a bar of 11% and 64% for predicting no change", "least_change_taken_as_resolved": "26%"}, "refractive index": {"bar": "missed, with an error in a change of 4.1% among films, against a bar of 3.5% and 19% for predicting no change", "least_change_taken_as_resolved": "7%"}, "dielectric constant κ": {"bar": "missed, with an error in a change of 37% (45% among films), against a bar of 15% and 90% for predicting no change", "least_change_taken_as_resolved": "57%"}, "mean bond length": {"bar": "missed, with an error in a change of 2.7% among films, against a bar of 2% and 22% for predicting no change", "least_change_taken_as_resolved": "4%"}, "mean coordination number": {"bar": "missed, with an error in a change of 13% (15% among films), against a bar of 10% and 69% for predicting no change", "least_change_taken_as_resolved": "17%"}}}, "atoms_in_the_cell": {"In": 10, "O": 60, "Sn": 15, "Zn": 15}, "density_g_per_cm3": 6.431, "youngs_modulus_gpa": 111.456, "mean_coordination": 5.3, "mean_bond_length_angstrom": 2.066, "formation_energy_ev_per_atom": -1.723, "static_dielectric_constant": 17.129, "refractive_index": 2.131, "bulk_modulus_gpa": 101.299, "shear_modulus_gpa": 42.327, "electronic_dielectric_constant": 4.306, "hse06_gap_between_levels_at_gamma_ev": 2.104, "failures": [], "structure_from_the_learned_potential": {"cubic_cell_side_angstrom": 10.818, "positions_angstrom": {"In": [[3.855, 1.176, 8.462], [6.661, 5.363, 9.853], [10.443, 2.206, 2.487], [9.899, 9.414, 2.803], [3.022, 9.605, 10.527], [10.57, 7.879, 5.767], [7.839, 0.833, 8.013], [4.299, 6.737, 1.294], [5.411, 3.844, 7.202], [3.553, 1.671, 1.897]], "O": [[3.085, 5.302, 0.387], [6.694, 7.047, 8.555], [2.698, 8.028, 1.977], [9.219, 9.509, 4.912], [7.355, 4.719, 6.602], [4.068, 2.475, 10.314], [5.269, 9.576, 5.381], [6.609, 3.353, 8.873], [10.368, 7.357, 8.472], [2.108, 5.756, 8.403], [1.546, 2.446, 1.482], [5.606, 1.304, 1.454], [7.212, 9.636, 7.482], [9.889, 1.459, 0.557], [9.522, 4.168, 1.596], [0.992, 9.373, 6.528], [1.562, 8.956, 9.27], [8.215, 2.17, 2.873], [4.712, 10.415, 9.494], [3.272, 0.547, 6.485], [7.985, 10.09, 1.878], [2.34, 3.845, 5.164], [7.293, 0.789, 10.032], [3.925, 3.568, 2.511], [9.277, 2.432, 9.032], [2.986, 10.561, 1.476], [8.682, 7.465, 2.26], [1.061, 3.796, 9.795], [10.448, 2.693, 4.535], [5.75, 1.308, 7.391], [10.302, 9.407, 0.691], [7.019, 0.441, 4.668], [9.399, 5.395, 4.081], [1.907, 0.762, 9.411], [4.455, 5.5, 5.996], [5.368, 8.632, 2.174], [0.016, 6.351, 0.225], [10.536, 4.645, 7.147], [6.478, 4.794, 3.771], [4.261, 8.255, 7.454], [6.546, 7.496, 4.74], [8.82, 5.135, 9.249], [6.335, 6.437, 0.832], [7.44, 8.975, 10.308], [0.159, 7.75, 3.473], [0.575, 1.239, 6.87], [3.856, 6.12, 3.368], [5.113, 2.829, 5.321], [4.341, 7.929, 10.237], [3.068, 8.474, 4.619], [1.068, 5.32, 2.858], [8.664, 7.246, 6.219], [4.055, 0.554, 3.732], [8.423, 2.114, 6.539], [0.141, 0.281, 3.331], [1.27, 6.403, 5.47], [7.089, 3.78, 0.54], [9.604, 10.457, 8.845], [3.316, 3.144, 7.772], [4.709, 5.212, 8.914]], "Sn": [[8.878, 10.593, 10.788], [2.02, 6.964, 3.632], [5.825, 8.835, 8.867], [8.817, 3.748, 7.645], [3.063, 4.184, 9.549], [10.105, 6.016, 2.16], [7.306, 9.263, 5.461], [4.409, 4.368, 4.235], [0.117, 5.49, 9.069], [7.119, 8.233, 1.327], [0.672, 10.501, 8.177], [6.076, 2.254, 10.597], [3.789, 9.512, 3.019], [5.114, 0.797, 5.496], [7.701, 5.884, 4.992]], "Zn": [[2.968, 9.396, 6.397], [2.485, 5.262, 6.533], [0.783, 1.974, 10.482], [8.514, 7.227, 8.179], [0.262, 4.485, 5.007], [3.603, 6.939, 8.712], [0.098, 0.744, 5.129], [2.201, 4.264, 1.743], [6.923, 0.722, 2.686], [0.099, 8.122, 10.267], [2.108, 2.309, 6.296], [9.031, 3.323, 10.71], [4.777, 7.471, 5.625], [8.435, 2.09, 4.72], [7.568, 3.955, 2.421]]}}, "structure_relaxed_by_dft": {"cubic_cell_side_angstrom": 10.793, "positions_angstrom": {"In": [[3.843, 1.177, 8.436], [6.647, 5.359, 9.839], [10.434, 2.187, 2.493], [9.894, 9.395, 2.801], [3.012, 9.588, 10.505], [10.551, 7.852, 5.784], [7.836, 0.808, 7.984], [4.282, 6.72, 1.292], [5.394, 3.866, 7.183], [3.547, 1.675, 1.885]], "O": [[3.069, 5.295, 0.387], [6.669, 7.029, 8.538], [2.673, 8.014, 1.966], [9.224, 9.529, 4.921], [7.335, 4.726, 6.582], [4.052, 2.473, 10.292], [5.26, 9.55, 5.379], [6.602, 3.343, 8.832], [10.346, 7.344, 8.421], [2.091, 5.746, 8.383], [1.543, 2.436, 1.483], [5.592, 1.293, 1.44], [7.214, 9.582, 7.465], [9.865, 1.442, 0.565], [9.506, 4.151, 1.592], [0.986, 9.369, 6.496], [1.579, 8.919, 9.223], [8.207, 2.16, 2.855], [4.704, 10.405, 9.482], [3.253, 0.554, 6.466], [7.974, 10.058, 1.891], [2.354, 3.835, 5.137], [7.281, 0.777, 10.003], [3.927, 3.571, 2.488], [9.277, 2.417, 9.01], [2.965, 10.549, 1.471], [8.661, 7.439, 2.265], [1.053, 3.782, 9.772], [10.432, 2.667, 4.538], [5.739, 1.269, 7.383], [10.299, 9.386, 0.691], [7.005, 0.442, 4.659], [9.377, 5.37, 4.072], [1.91, 0.75, 9.4], [4.452, 5.502, 5.979], [5.345, 8.628, 2.172], [0.018, 6.334, 0.219], [10.503, 4.627, 7.125], [6.458, 4.777, 3.759], [4.253, 8.244, 7.441], [6.54, 7.493, 4.67], [8.799, 5.123, 9.24], [6.325, 6.42, 0.849], [7.426, 8.944, 10.296], [0.149, 7.727, 3.477], [0.553, 1.242, 6.871], [3.845, 6.11, 3.362], [5.114, 2.827, 5.317], [4.336, 7.916, 10.222], [3.053, 8.467, 4.608], [1.063, 5.307, 2.863], [8.625, 7.254, 6.188], [4.051, 0.565, 3.723], [8.375, 2.119, 6.524], [0.185, 0.267, 3.321], [1.273, 6.39, 5.47], [7.066, 3.768, 0.529], [9.581, 10.403, 8.825], [3.305, 3.144, 7.745], [4.697, 5.207, 8.902]], "Sn": [[8.859, 10.558, 10.77], [2.012, 6.955, 3.63], [5.811, 8.821, 8.854], [8.778, 3.735, 7.637], [3.049, 4.178, 9.525], [10.083, 5.997, 2.155], [7.302, 9.242, 5.44], [4.396, 4.354, 4.221], [0.106, 5.474, 9.042], [7.097, 8.215, 1.344], [0.673, 10.475, 8.161], [6.061, 2.238, 10.556], [3.766, 9.502, 3.008], [5.105, 0.798, 5.485], [7.681, 5.875, 4.966]], "Zn": [[2.964, 9.378, 6.389], [2.488, 5.254, 6.52], [0.773, 1.961, 10.457], [8.483, 7.254, 8.155], [0.259, 4.467, 4.999], [3.571, 6.941, 8.698], [0.076, 0.683, 5.138], [2.183, 4.254, 1.737], [6.903, 0.72, 2.684], [0.107, 8.103, 10.233], [2.077, 2.304, 6.273], [9.013, 3.303, 10.69], [4.777, 7.462, 5.6], [8.419, 2.092, 4.706], [7.547, 3.942, 2.407]]}}, "run_times": ["r²SCAN response to a field in our DFT code, 4 runs (100 to 102 atoms): 28 to 34 s each on one H100."]}